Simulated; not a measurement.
{"property": "migration barrier, by several methods", "host": "ZnSe", "host_structure": "zinc-blende", "defect": "interstitial Ge", "charge": 0, "unpaired_electrons": 0, "definition": "The highest point of the lowest path that was found on which the guest can travel without end in at least one direction, counted from the defect's lowest form (a form is a relaxed local minimum), at a fixed charge and spin. As for diffusion in equilibrium, the path needn't pass through that form, though a guest that starts there has to get out of it first. The guest may take a host atom's site while that atom stays beside it (within 3.3 Å for the lowest form, unless the path has a lower one, and about 4.7 Å on the way, or 0.3 Å more in the larger cell). It leaves out the energy to form the defect, and any trapping at others. That path is r²SCAN's, for travel in all three dimensions. A rough first look in r²SCAN tried the charges +4, +2 and 0. This one was taken as the lowest of those over part of the gap. It needn't be the stable one at a given Fermi level.", "in_every_method": "The structures are r²SCAN's, in fixed supercells on the host's r²SCAN lattice, and the other methods' values are at those. A method shares the doubts of those that it builds on. There is no zero-point, thermal or spin–orbit term, and the two functionals have no added dispersion term. The values are for supercells with no spin polarisation, and a state with opposite moments on two parts of the defect can be lower.", "check_against_measurements": "Only the two functionals were set against measurements of anything like this defect. The search can miss a lower form or path, which no later method would mend, and a measured barrier can include trapping or be along a harder direction.", "methods": [{"method": "r²SCAN", "program": "dft", "how": "Plane-wave PAW DFT, on the host's r²SCAN lattice, with the supercell fixed and all atoms free. Forms were relaxed from many starts and joined by climbing-image elastic bands, in r²SCAN at 420 eV, in 64 sites with 2×2×2 k-points. The search then went on from its low forms and hops in 128 sites with one mean-value k-point. In all it took 110 relaxations and 74 bands in r²SCAN. r²SCAN's barrier is from single points on the deciding structures, at 520 eV with 2×2×2 k-points. Those runs were made earlier, and aren't among the times below.", "known_error": "It missed 10 loosely measured barriers of interstitials, most in nitrides, by 0.43 eV on average (at worst 1.15 too low).", "barrier_eV": 0.57}, {"method": "HSE06", "program": "dft", "how": "r²SCAN's value, plus the change from r²SCAN to HSE06 in self-consistent single points, in 64 sites at 520 eV with 2×2×2 k-points.", "known_error": "With its own structures it did about as well as r²SCAN on those.", "barrier_eV": 0.55}, {"method": "RPA+ on r²SCAN's orbitals", "program": "dft", "how": "r²SCAN's value, plus the change from r²SCAN to exact exchange with random-phase correlation and a local short-range correction, evaluated once on r²SCAN's orbitals. That is for the whole cell of 64 sites at 500 eV, without the cores' correlation, at the one k-point (½, ½, 0).", "known_error": "It wasn't checked on this sort of defect, and was no nearer than r²SCAN to other guests' measured barriers. Another k-point moved its change by up to 0.24 eV in a test with a small gap, and by 0.03 or less in four others.", "barrier_eV": 0.55, "each_run_with_its_scf": ["31.3 minutes on 32 vCPUs, with 26 GiB", "36.5 minutes on 32 vCPUs, with 26 GiB"]}, {"method": "RPA+ on HSE06's orbitals", "program": "dft", "how": "HSE06's value, plus the change from HSE06 to exact exchange with random-phase correlation and a local short-range correction, evaluated once on HSE06's orbitals. That is for the whole cell of 64 sites at 500 eV, without the cores' correlation, at the one k-point (½, ½, 0).", "known_error": "It wasn't checked on this sort of defect, and was no nearer than r²SCAN to other guests' measured barriers. Other k-points moved its change by up to 0.05 eV in five hops in Si and Ge.", "barrier_eV": 0.56, "each_run_with_its_scf": ["42.1 minutes on 32 vCPUs, with 33 GiB", "44.6 minutes on 32 vCPUs, with 33 GiB"]}, {"method": "CCSD(T) embedded in RPA+", "program": "dft", "how": "The value in RPA+ on HSE06's orbitals, plus the change when coupled cluster with singles, doubles and perturbative triples replaces it for a region around the defect, in the same cell and at the same k-point. It keeps about 8 to 11 virtual natural orbitals for each occupied one, with an MP2 correction for more. The rest of the crystal stays in RPA+.", "known_error": "It wasn't checked on this sort of defect, and was no nearer than r²SCAN to other guests' measured barriers. A larger region or more virtual orbitals moved it by up to 0.03 eV in five simple closed-shell hops.", "why_null": "It wasn't run, since a region of whole shells, with all the nearest neighbours of the atoms that change, would have over about 48 occupied orbitals, the limit that was set for these machines' memory.", "barrier_eV": null}], "structures": {"about": "r²SCAN's places in the smaller cell, in Å, of the atoms near the change, at the minimum and then at the saddle, where like atoms are paired by nearness. The saddle needn't lie beside the minimum, so the arrows needn't show a single hop, and an atom's periodic image may be nearer to the guest than the place that is shown.", "unit_cell_ang": [[5.666, 0.0, 0.0], [0.0, 5.666, 0.0], [0.0, 0.0, 5.666]], "supercell_ang": [[0.0, -11.332, 0.0], [-11.332, 0.0, 0.0], [0.0, 0.0, -11.332]], "atoms": ["Ge 0.00 0.00 0.00 → 1.06 0.36 -1.09", "Zn -1.94 0.83 -0.83 → -1.19 0.75 -0.71", "Se 0.79 -0.84 -2.29 → 0.97 -1.34 -2.80", "Se -2.67 2.39 -2.38 → -2.43 2.21 -2.16", "Zn -0.90 -2.10 -3.55 → -1.05 -2.25 -3.71", "Se -2.84 -0.87 0.88 → -2.44 -0.71 0.75", "Zn 2.00 0.78 -3.61 → 2.11 0.73 -3.72", "Zn 2.06 -2.21 -0.70 → 2.11 -2.26 -0.73", "Se 0.79 2.30 0.85 → 0.50 2.36 0.90", "Zn -0.80 -1.87 1.88 → -0.91 -2.08 2.09", "Zn 2.06 0.71 2.22 → 1.91 0.80 2.14", "Se 3.38 2.16 -2.15 → 3.36 2.22 -2.18", "Se 3.41 -0.71 0.72 → 3.36 -0.72 0.76", "Se 0.48 -3.53 -4.97 → 0.49 -3.62 -5.08"]}, "run_times": ["r²SCAN single point, in the DFT code, 2 runs (65 atoms): 27 to 33 s each on 16 vCPUs (AMD EPYC).", "HSE06 single point, in the DFT code, 2 runs (65 atoms): 166 to 181 s each on 16 vCPUs (AMD EPYC).", "RPA+ single point on r²SCAN's orbitals, in the DFT code, 2 runs (65 atoms): 1,881 to 2,192 s each on 32 vCPUs (AMD EPYC).", "RPA+ single point on HSE06's orbitals, in the DFT code, 2 runs (65 atoms): 2,526 to 2,679 s each on 32 vCPUs (AMD EPYC)."]}